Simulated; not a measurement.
{"formula": "SrCaAl2Si2", "space_group": "P-3m1", "property": "optical response and colour of a metal", "method": {"name": "r²SCAN", "program": "dft", "known_error": "In our tests on 21 metals, its reflectance near 633 nm missed the measured one by 4 percentage points in the median, but by 19 to 28 in copper, TiN and AuAl₂, and in an earlier test by 38 in VN."}, "notes": ["The spectrum is that of independent particles, without local fields or spin–orbit coupling. The free electrons' damping isn't calculated, but taken as 0.1 eV. The transitions between bands are smeared by 0.1 eV, and their lifetimes, which would smooth peaks and dips, are left out.", "A reflectance is a flat surface's at normal incidence, and the colour is that of its mirror reflection in daylight. They and ε are means over polarisations. The film is free-standing and has that mean ε, and the sunlight is AM1.5G. The sphere is far smaller than the wavelength, and a value for a range is a mean over photon energy. The dip is the lowest clear local minimum from 390 to 750 nm, and its place is only rough.", "The lowest plasmon is taken as the first energy at which ε₁ rises through zero with an ε₂ under 2, or under 5 if that zero is sharp. The strongest peak of energy loss can lie far higher. Over 8 eV ε₁ often grazes zero, so the plasmon can be many eV wide, and another zero could have counted. Its energy hasn't been tested against measurement."], "structure": {"cell": {"a": 4.216, "c": 9.211}, "sites": [["Sr", "1a", 0, 0, 0], ["Ca", "1b", 0, 0, 0.5], ["Al", "2d", "1/3", "2/3", 0.2595], ["Si", "2d", "1/3", "2/3", 0.7365]], "relaxed_in": "r²SCAN", "starting_structure": "a calculated one from the Alexandria database"}, "values": {"unscreened_plasma_energy_of_free_electrons_eV": 4.06, "least_unscreened_plasma_energy_over_polarisations_eV": 3.06, "polarisation_of_plasmon_and_onset": "across c", "lowest_plasmon_eV": 13.11, "interband_onset_eV": null, "reflectance_percent": {"450 nm": 44, "550 nm": 38, "633 nm": 28, "650 nm": 26}, "permittivity_at_633_nm": {"ε1": 8.7, "ε2": 4.7}, "dip_in_reflectance": {"wavelength_nm": 740, "reflectance_percent": 21}, "interband_ε2": {"0.5 eV": 1.5, "0.75 eV": 7.4, "1 eV": 18, "1.25 eV": 11, "1.5 eV": 4.3, "2 eV": 4.8, "3 eV": 14, "5 eV": 6.7}, "colour_CIELAB": {"L*": 67, "a*": -6, "b*": -8, "C*": 10}, "sunlight_absorbed_by_an_opaque_piece_percent": 57, "daylight_through_a_10_nm_film_percent": 42, "width_of_hyperbolic_range_eV": 0.08, "absorption_of_a_small_sphere_in_water_um2_per_um3": {"400 to 700 nm": 11, "700 to 1350 nm": 13}, "mean_interband_ε2_from_800_to_2500_nm": 9.5}, "ground_state": {"method": "r²SCAN", "program": "dft", "energy_above_hull_meV_per_atom": 14, "magnetic_order": "none"}, "notes_on_the_results": {"notes": ["The free electrons' plasma energy is 4.06 eV (4.5 across c and 3.1 along c). The plasmon is given for light polarised across c, where the crystal conducts best. That polarisation's ε₁ first rises through zero at 1.47 eV, but with an ε₂ of 4.5 that is too damped to count as a plasmon. With such a loss a zero counts only if its width is under a fifth of its energy, and this one's width is 0.33 eV. The lowest zero that is sharp, or has little loss, is the plasmon at 13.11 eV.", "Up to 8 eV, the mean ε₂ of the transitions between bands has local peaks of 19 at 1.0 eV, 17 at 2.8 eV and 18 at 3.4 eV. For light polarised across c, the ε₂ of the transitions between bands is already over 1 at 0.3 eV, the lowest energy that is looked at, so no onset is given. A clear window, in which it stays under 1 just above the plasmon, is looked for only where the plasmon lies under 5 eV.", "Between 0.5 and 5 eV, a small sphere of it in water absorbs with its most prominent peak at 1.44 eV, where its cross-section for each volume is 23 μm² per μm³ and ε is −0.84 + 4.9i for the polarisation that absorbs most. By 5 eV that cross-section has risen further, to 73. The sphere's plasmon needs ε₁ near −3.5 and a small ε₂.", "From 0.69 eV to 0.77 eV the crystal is hyperbolic: ε₁ is negative for one polarisation and positive for another, and in both larger in size than ε₂. The loss matters least at 0.72 eV, where ε is −17 + 9.6i across c and 12 + 10i along c. Its lower end is set by the positive ε₁, and just beyond it ε is 7.2 + 7.3i along c. Its upper end is set by the negative ε₁, and just beyond it ε is −10 + 12i across c."]}, "run_times": {"this_property": ["r²SCAN single point with independent-particle optics (6 atoms, 500 k-points, 69 bands, k·p interpolation between the k-points): 42 s on 4 vCPUs (AMD EPYC)."]}}